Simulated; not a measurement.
{"formula": "Rb2BiCo3F12", "space_group": "C2/m", "property": "relaxed structure and formation energy", "method": {"name": "r²SCAN+U (U = 2.3 eV on Co)", "program": "dft", "known_error": "On oxides and halides with a U in our tests, it missed measured formation enthalpies by 0.03 eV per atom and volumes by 1% on average. Its competing phases and elements may have used any of our builds. Put on one zero, their energies agreed within 0.13 meV per atom in nine of ten, but about one magnetic run in fifty ended in another state."}, "notes": ["A learned potential took the relaxation's first steps, and DFT finished it. No distortion of lower symmetry was looked for, except any that an order of spins or orbitals brings, so the crystal may be unstable against one.", "The values with spin–orbit coupling rest on a further run, with no atom moved and the spins started along c. All the others leave it out. In our tests on four compounds of Pb, formation energies lay 0.12 eV per atom below measured enthalpies on average without the coupling, and 0.03 below with it.", "The hull is built from a list of measured and predicted phases of these elements, in the same method. Most of those were relaxed by a learned potential and then loosely by DFT, which in a few left the potential's cell as it was.", "The energies of the metals with a U, and of O₂, F₂ and Cl₂, each have a shift that is fitted to measured formation enthalpies.", "In our tests on fluorides of Cr and Co, the method favoured the metal's higher valence by about 0.2 eV per metal atom, which bears on the energy above the hull.", "A label such as Co1 counts that element's sites, in the structure's order.", "The formation energy is relative to bcc Rb, rhombohedral Bi, Co's fitted energy and F₂'s fitted energy.", "Our list of phases has no other structure of this formula, so none was compared.", "In our tests on five chlorides and bromides, the gap in r²SCAN with a U was up to 1.5 eV too narrow. We have tested no fluoride, whose gap may be several eV too narrow.", "r²SCAN+U can choose the wrong magnetic order, or give one to a crystal that really has none.", "With a U, an order of the d orbitals can distort a crystal far more than it really does."], "caution": "Some of these results are doubtful; see the notes after them.", "structure": {"cell": {"a": 12.751, "b": 7.448, "c": 7.241, "beta": 123.83}, "sites": [["Rb", "4i", 0.3848, 0, 0.6012], ["Bi", "2a", 0, 0, 0], ["Co", "2c", 0, 0, 0.5], ["Co", "4e", 0.25, 0.25, 0], ["F", "4i", 0.1098, 0, 0.3909], ["F", "4i", 0.3062, 0, 0.1075], ["F", "8j", 0.0899, 0.1856, 0.707], ["F", "8j", 0.1393, 0.2328, 0.1227]], "relaxed_in": "r²SCAN+U (U = 2.3 eV on Co)", "before_relaxation": {"source": "a calculated one from the Alexandria database", "space_group": "R-3m", "cell": {"a": 7.552, "c": 18.267}, "sites": [["Rb", "6c", 0, 0, 0.3865], ["Bi", "3a", 0, 0, 0], ["Co", "9d", 0.5, 0, 0.5], ["F", "18h", 0.1291, 0.8709, 0.1697], ["F", "18h", 0.1577, 0.8423, 0.9444]]}}, "values": {"formation_energy_eV_per_atom": -2.522, "energy_above_hull_meV_per_atom": 48, "band_gap_eV": 0.47, "gap_is_direct": false, "least_direct_gap_eV": 0.88, "density_g_per_cm3": 4.56, "volume_Å3_per_atom": 15.87, "magnetic_order": "ferrimagnetic", "kind_of_order_is_decided_in_this_method": false, "net_moment_μB_per_formula_unit": 2.0, "formation_energy_with_spin_orbit_eV_per_atom": -2.489, "band_gap_with_spin_orbit_eV": 0.47, "dimensions_of_bonding": 3, "is_polar": false, "nearest_neighbours_Å": {"Co–F": 1.89, "Bi–F": 2.28, "Rb–F": 2.94}, "neighbours": {"Rb": "9 F at 2.94 to 3.37 Å [2 more F at 3.57 Å]", "Bi": "6 F (4 at 2.28 and 2 at 2.36 Å)", "Co1": "6 F (4 at 1.89 and 2 at 1.95 Å) [CoF₆ octahedron, angles 86 to 94°]", "Co2": "6 F (2 at 1.99, 2 at 2.02 and 2 at 2.05 Å) [CoF₆ octahedron, angles 83 to 97°]", "F1 and F4": "1 Co at 1.95 to 2.05 Å, 1 Bi at 2.28 to 2.36 Å (Co–F–Bi 114 to 117°) and 1 Rb at 2.94 to 2.96 Å", "F2 and F3": "2 Co at 1.89 to 2.02 Å (138 to 145° apart) and 2 Rb at 3.13 to 3.37 Å"}, "shortest_distances_of_other_pairs_Å": {"Bi–Co": 3.62, "Co–Co": 3.72, "Rb–Rb": 3.95}, "lowest_mixture_of_other_formulas": [{"formula": "RbCoF4", "space_group": "Pbcm", "share_of_atoms": 0.333, "formation_energy_eV_per_atom": -2.536, "structure_is_by_analogy": true}, {"formula": "RbBi3F10", "space_group": "Fm-3m", "share_of_atoms": 0.259, "formation_energy_eV_per_atom": -2.713, "structure_is_from": "the Materials Project"}, {"formula": "CoF2", "space_group": "P4_2/mnm", "share_of_atoms": 0.222, "formation_energy_eV_per_atom": -2.363, "structure_is_from": "the Materials Project"}, {"formula": "RbCoF3", "space_group": "Pm-3m", "share_of_atoms": 0.185, "formation_energy_eV_per_atom": -2.68, "structure_is_by_analogy": true}], "energy_above_that_mixture_meV_per_atom": 48}, "notes_on_the_results": {"notes": ["The crystal's relaxation began in space group R-3m with 18 atoms in the primitive cell, and didn't keep that symmetry.", "Through its 6 F, Bi shares corners with 6 Co. Through its 6 F, each Co shares corners with 2 Bi and 4 Co (Co–F–Co 138 to 145°). That count leaves out Rb.", "The magnetic order is undecided, since the lowest states are too close to rank with confidence.", "Occupations of the d shells' natural orbitals, out of 1 for each spin, with U = 2.3 eV on Co: Co1, majority 1.00 × 3, 0.99 × 2 and minority 1.00, 0.30, 0.25, 0.11, 0.10; Co2, majority 1.00 × 3, 0.99, 0.98 and minority 1.00 × 2, 0.10, 0.08, 0.03.", "The electrons with a U may settle in several states, and this is the lowest that a search found in this cell. The orbitals with a U have less symmetry than the starting structure, and the atoms were free to follow.", "The band gap runs from the top of the valence bands at the zone-boundary point k = (0, 0, 0.5) in the minority spin to the bottom of the conduction bands at the zone-boundary point k = (0, 0, 0.5) in the other. The least direct gap within one spin lies at the zone-boundary point k = (0, 0, 0.5). Here k is in the reciprocal axes of the conventional cell.", "Spin–orbit coupling changes the gap by at most a third, and on average narrows the direct gaps by under a third of the least one, so the bands are taken not to be inverted by it."]}, "run_times": {"relaxation_and_ground_state": ["The learned potential PET-OMat, first guess at the structure, which DFT may not use (18 atoms): 9 s on 4 vCPUs (AMD EPYC).", "r²SCAN+U single point (18 atoms, 3×3×3 k-mesh, spin-polarised): 53 s on 4 vCPUs (Intel Xeon).", "r²SCAN+U single point (18 atoms, 105 k-points, spin-polarised, light settings): 2.2 min on 16 vCPUs (Intel Xeon).", "r²SCAN+U search for the lowest filling of the orbitals, 3 runs (18 atoms, 2×2×2 k-mesh, spin-polarised, light settings): 3.4 to 21 min each on 4 vCPUs (Intel Xeon), summing to 34 min.", "r²SCAN+U single point, 7 runs (18 atoms): from 13 s (24 k-points, spin-polarised, light settings) to 56 s (3×3×3 k-mesh, spin-polarised) on 4 vCPUs (Intel Xeon), summing to 4.0 min.", "r²SCAN+U single point, 22 runs (spin-polarised): from 32 s (18 atoms, 105 k-points, light settings) to 6.0 min (36 atoms, 63 k-points, light settings) on 16 vCPUs (Intel Xeon), summing to 39 min.", "r²SCAN+U relaxation, 6 runs (spin-polarised): from 58 s (18 atoms, 5×5×5 k-mesh, 8 steps) to 6.4 min (18 atoms, 5×5×5 k-mesh, 9 steps) on 16 vCPUs (Intel Xeon), summing to 23 min.", "r²SCAN+U single point with band energies, 4 runs (18 atoms, spin-polarised): from 15 s (48 k-points, bands at 16 k-points) to 57 s (5×5×5 k-mesh, bands at 147 k-points) on 16 vCPUs (Intel Xeon), summing to 2.3 min.", "r²SCAN+U+SOC single point with band energies, 2 runs (18 atoms, 48 k-points): 40 s (with a search for the band edges over many further k-points) and 62 s (bands at 16 k-points) on 16 vCPUs (Intel Xeon).", "Together these used 21 vCPU-hours."]}}